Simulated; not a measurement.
{"material": "amorphous SiO₂/largely crystalline HfO₂ with an oxide layer of 50% Ac and 50% Sn", "family": "dipole layers between amorphous silica and largely crystalline hafnia", "design": {"dopant": "Ac", "codopant": "Sn", "share": 50}, "added_cations_1e14_per_cm2": {"Ac": 3.63, "Sn": 3.63}, "method": "Learned potentials made this structure. NEP89 quenched the two films, and PET-MAD relaxed them, and then, with every mass set to 25 u, melted the middle of the stack at 5000 K, held it at 3200 K for 4.5 ps, cooled it to 1400 K in 9 ps and then to 100 K, and relaxed it. r²SCAN at 500 eV (PAW, Γ point, dipole correction) then relaxed it for up to 12 steps, towards 0.12 eV/Å. Atoms tagged 0 stayed where the potentials put them, and those tagged 2 moved as one body. The undoped stacks' and crystalline oxides' values were calculated beforehand in the DFT code, with the same PAW files. A threshold shift is the vacuum step of a blank, which is the same stack with a layer of HfO₂, less this stack's.", "check_against_measurements": "This method missed its check: for six elements, differences between mean shifts were 0.32 V off, where 0.25 was allowed and predicting no change gives 0.44. That supports a large change's direction, and not its size. The other quantities are unchecked. No measured shift was compared for Ac. No measured shift was compared for Sn.", "limits": "There is no silicon channel, gate metal or fixed charge, and the layer was put at the interface by hand. The potentials have no explicit long-range electrostatics. PET-MAD's energies favour large dipoles more than r²SCAN's do, so it probably exaggerates differences between layers. The slab's free faces can set its gap. The melt's height is fixed by an assumed volume for each oxide, which the added thickness mostly repeats.", "note": "This is one small glass. Its step scatters from glass to glass by 0.6 to 1.2 V, depending on the layer, so only the mean of many is a prediction. A state's shares are as the DFT code divides it among the atoms, and another division would give other shares.", "zero_of_the_shifts": "The blank only adds HfO₂ to HfO₂, which should shift nothing, yet its vacuum step lies 0.26 ± 0.05 V from that of the stack with no layer, for an unknown cause. So the zero of these shifts is unsure by about that much, and those from the blank were mostly more negative than the measured ones.", "threshold_shift_of_all_cells_V": {"mean": -0.503, "standard_error": 0.077, "cells": 111, "mean_from_the_stack_with_no_layer": -0.244}, "r2SCAN": {"vacuum_step_hafnia_less_silica_eV": -0.659, "slab_gap_eV": 3.013, "highest_filled_state_shares": {"O": 0.96, "Si": 0.0, "Hf": 0.04, "Ac": 0.0, "Sn": 0.0}, "lowest_empty_state_shares": {"O": 0.56, "Si": 0.0, "Hf": 0.1, "Ac": 0.01, "Sn": 0.33}, "threshold_shift_V": -0.109, "largest_force_left_eV_per_angstrom": 0.621, "dopants": {"Ac": {"effective_coordination_number": 5.83, "oxygen_bond_angstrom": 2.554, "share_of_its_oxygens_on_Si": 0.14, "share_of_its_oxygens_on_Hf": 0.73}, "Sn": {"effective_coordination_number": 4.86, "oxygen_bond_angstrom": 2.034, "share_of_its_oxygens_on_Si": 0.11, "share_of_its_oxygens_on_Hf": 0.74}}, "Si_O_Si_bridges": 46, "oxygens_on_one_Si": 4, "O_O_bonds": 0}, "structure_from_the_learned_potentials": {"cell_angstrom": [10.5, 10.5, 30.0], "elements": "O Si Si O O Si Si O O Si O O O O O O Si Si O O O O O Si O O O O O Si O O Si Si Si O O O O O Si O Si O O Si O Si O O O O O O Si Si Si O Si O Si O O O O O Si Si Si O O O O O Hf O O O O O Hf O Hf O Hf O O O O Hf O O O O O Hf O Hf Hf O Hf O O Hf Hf O O O O Hf O O Hf O O Hf Hf O Hf Hf O Hf Hf O O O Hf O O O O Hf O Hf O O Hf Hf O O O O O O Ac O Ac O O O Ac Ac O O O O Sn Sn O Sn O O O Sn O O", "tags": "1000100101101101111100110000111110100111001011001001100111001011001001112222122121212212112222211222212112121122122112121111112121122112221111111111111111111111111111", "positions_angstrom": [[1.06, 3.429, 10.917], [0.858, 0.258, 6.843], [0.683, 7.931, 6.495], [0.767, 7.976, 8.125], [3.58, 6.587, 18.797], [5.648, 7.048, 6.75], [1.409, 3.101, 6.908], [6.514, 6.787, 11.795], [6.904, 7.275, 5.697], [2.846, 1.197, 12.394], [2.389, 10.157, 12.347], [8.52, 2.298, 8.37], [5.771, 10.3, 12.211], [7.358, 3.427, 13.6], [2.857, 6.079, 8.215], [4.447, 9.136, 14.309], [2.392, 6.053, 12.294], [5.134, 10.449, 13.717], [8.904, 7.697, 11.537], [2.161, 8.738, 10.147], [10.346, 3.455, 6.65], [1.143, 9.414, 5.961], [4.123, 1.25, 13.387], [9.41, 9.223, 11.664], [4.306, 6.373, 6.094], [8.108, 4.556, 7.149], [7.948, 8.412, 7.782], [8.141, 2.042, 5.897], [8.223, 10.307, 11.543], [7.628, 2.583, 9.727], [8.574, 5.247, 12.122], [2.18, 5.908, 10.707], [4.941, 6.853, 11.555], [8.178, 8.204, 6.161], [6.738, 10.488, 10.963], [1.36, 10.481, 8.366], [1.685, 6.778, 5.967], [2.931, 1.665, 10.808], [6.421, 9.372, 9.804], [1.353, 1.861, 16.756], [8.206, 0.493, 6.451], [6.148, 6.028, 7.898], [8.445, 3.649, 12.474], [6.993, 0.261, 7.546], [1.524, 4.913, 13.071], [2.681, 8.744, 11.662], [1.627, 2.932, 8.495], [8.802, 3.104, 6.974], [10.239, 9.494, 10.278], [5.395, 8.51, 7.479], [6.852, 3.969, 9.4], [8.503, 2.838, 11.075], [4.71, 6.215, 10.096], [9.749, 0.4, 6.965], [2.838, 5.842, 6.621], [2.289, 2.911, 9.965], [7.998, 6.442, 11.186], [0.757, 6.872, 18.954], [6.639, 9.308, 8.214], [1.596, 1.596, 6.275], [0.952, 3.441, 12.52], [2.412, 4.269, 6.335], [4.242, 8.303, 11.576], [6.616, 1.404, 10.164], [9.667, 7.594, 5.972], [8.064, 9.692, 5.456], [3.34, 5.534, 9.627], [0.899, 9.18, 9.216], [7.376, 5.182, 8.466], [8.14, 6.098, 9.598], [9.96, 3.384, 13.137], [3.527, 3.939, 9.779], [4.662, 6.728, 22.733], [4.332, 8.477, 24.543], [3.183, 10.228, 24.118], [7.141, 4.978, 24.497], [8.664, 7.504, 15.57], [9.585, 8.481, 24.541], [7.184, 10.231, 22.538], [0.928, 1.475, 20.927], [0.52, 1.478, 23.011], [7.923, 4.862, 16.269], [5.776, 4.977, 23.019], [0.879, 7.241, 15.197], [3.186, 3.228, 24.115], [1.889, 4.983, 24.494], [3.234, 4.611, 15.913], [7.189, 6.722, 22.536], [9.059, 10.312, 15.915], [7.36, 10.236, 20.394], [4.66, 3.228, 22.724], [4.658, 10.231, 22.733], [9.911, 6.732, 22.728], [1.887, 1.478, 24.484], [9.584, 4.983, 24.544], [4.858, 8.365, 18.913], [1.058, 10.071, 18.626], [8.44, 6.728, 24.121], [5.774, 1.48, 23.022], [9.582, 1.474, 24.539], [8.438, 3.229, 24.126], [8.718, 6.751, 18.603], [1.934, 3.232, 22.531], [2.182, 3.149, 20.444], [4.741, 5.009, 19.352], [7.19, 3.229, 22.539], [5.773, 10.231, 19.039], [9.91, 3.232, 22.735], [3.317, 4.96, 20.76], [2.036, 10.275, 20.462], [9.904, 10.228, 22.722], [7.143, 8.478, 24.489], [10.066, 5.005, 19.118], [1.934, 10.225, 22.53], [1.938, 6.728, 22.531], [7.504, 3.226, 20.366], [7.442, 6.718, 20.454], [4.329, 1.483, 24.543], [2.381, 0.089, 17.027], [3.186, 6.727, 24.119], [3.31, 8.642, 20.286], [5.025, 1.628, 18.796], [2.203, 6.768, 20.388], [5.591, 6.017, 16.012], [0.813, 5.021, 20.826], [8.728, 3.546, 18.735], [0.525, 4.982, 23.016], [1.972, 7.586, 12.62], [1.891, 8.48, 24.488], [6.033, 3.433, 18.837], [0.795, 8.546, 20.878], [8.438, 10.227, 24.12], [7.14, 1.482, 24.498], [7.271, 6.697, 16.863], [1.461, 9.804, 15.538], [4.331, 4.974, 24.538], [0.524, 8.482, 23.013], [5.772, 8.479, 23.019], [8.556, 8.422, 20.75], [8.485, 1.42, 20.286], [6.049, 5.02, 20.903], [8.64, 9.806, 18.652], [6.009, 8.356, 20.792], [6.242, 0.55, 14.75], [6.032, 3.576, 15.614], [6.984, 1.512, 17.303], [9.913, 5.423, 15.027], [3.562, 8.952, 17.444], [6.028, 1.58, 20.82], [6.318, 8.572, 17.017], [9.642, 1.498, 18.01], [3.449, 7.309, 15.584], [1.782, 2.204, 13.105], [3.491, 3.485, 18.66], [8.606, 5.055, 20.665], [0.345, 4.78, 17.058], [10.229, 8.896, 15.027], [2.056, 3.666, 17.139], [4.068, 1.24, 17.101], [7.095, 10.262, 16.384], [6.13, 6.596, 18.787], [10.126, 9.367, 13.086], [3.316, 1.288, 19.963], [9.96, 8.412, 19.267], [0.906, 3.324, 18.956], [4.013, 5.966, 12.648]]}, "structure_after_r2SCAN": {"cell_angstrom": [10.5, 10.5, 30.0], "elements": "O Si Si O O Si Si O O Si O O O O O O Si Si O O O O O Si O O O O O Si O O Si Si Si O O O O O Si O Si O O Si O Si O O O O O O Si Si Si O Si O Si O O O O O Si Si Si O O O O O Hf O O O O O Hf O Hf O Hf O O O O Hf O O O O O Hf O Hf Hf O Hf O O Hf Hf O O O O Hf O O Hf O O Hf Hf O Hf Hf O Hf Hf O O O Hf O O O O Hf O Hf O O Hf Hf O O O O O O Ac O Ac O O O Ac Ac O O O O Sn Sn O Sn O O O Sn O O", "tags": "1000100101101101111100110000111110100111001011001001100111001011001001112222122121212212112222211222212112121122122112121111112121122112221111111111111111111111111111", "positions_angstrom": [[1.057, 3.561, 10.92], [0.858, 0.258, 6.843], [0.683, 7.931, 6.495], [0.767, 7.976, 8.125], [3.884, 8.085, 18.18], [5.648, 7.048, 6.75], [1.409, 3.101, 6.908], [6.666, 6.914, 11.652], [6.904, 7.275, 5.697], [2.791, 1.244, 12.356], [2.553, 10.153, 12.36], [8.52, 2.298, 8.37], [5.56, 10.563, 11.967], [7.238, 3.884, 13.302], [2.857, 6.079, 8.215], [4.686, 9.554, 14.203], [2.683, 6.011, 12.477], [5.242, 10.874, 13.536], [9.05, 7.84, 11.488], [2.003, 8.695, 10.289], [10.346, 3.455, 6.65], [1.143, 9.414, 5.961], [4.059, 1.542, 13.315], [9.425, 9.428, 11.486], [4.306, 6.373, 6.094], [8.108, 4.556, 7.149], [7.948, 8.412, 7.782], [8.141, 2.042, 5.897], [8.12, 10.345, 11.545], [7.682, 2.627, 9.735], [8.831, 5.419, 11.903], [2.39, 5.991, 10.86], [5.08, 6.873, 11.444], [8.178, 8.204, 6.161], [6.683, 10.572, 10.87], [1.36, 10.481, 8.366], [1.685, 6.778, 5.967], [2.846, 1.678, 10.764], [6.421, 9.376, 9.788], [1.54, 3.149, 16.011], [8.206, 0.493, 6.451], [6.148, 6.028, 7.898], [8.502, 3.866, 12.384], [6.993, 0.261, 7.546], [1.68, 4.89, 13.1], [2.746, 8.713, 11.716], [1.627, 2.932, 8.495], [8.802, 3.104, 6.974], [10.101, 9.638, 10.035], [5.395, 8.51, 7.479], [6.852, 3.969, 9.4], [8.565, 2.913, 11.057], [4.814, 6.211, 10.005], [9.749, 0.4, 6.965], [2.838, 5.842, 6.621], [2.253, 2.97, 9.974], [8.143, 6.587, 11.04], [1.09, 8.248, 18.284], [6.639, 9.308, 8.214], [1.596, 1.596, 6.275], [0.928, 3.52, 12.538], [2.412, 4.269, 6.335], [4.295, 8.28, 11.486], [6.647, 1.453, 10.048], [9.667, 7.594, 5.972], [8.064, 9.692, 5.456], [3.385, 5.567, 9.646], [0.899, 9.18, 9.216], [7.376, 5.182, 8.466], [8.209, 6.171, 9.476], [9.94, 3.598, 13.151], [3.519, 3.965, 9.771], [5.054, 8.142, 22.087], [4.724, 9.892, 23.898], [3.575, 11.642, 23.472], [7.533, 6.392, 23.852], [8.674, 8.889, 15.104], [9.977, 9.895, 23.895], [7.575, 11.646, 21.892], [1.329, 2.888, 20.308], [0.912, 2.892, 22.365], [7.964, 6.25, 15.354], [6.168, 6.392, 22.373], [0.821, 8.42, 15.166], [3.578, 4.642, 23.469], [2.28, 6.398, 23.848], [3.243, 5.884, 15.081], [7.581, 8.136, 21.89], [9.35, 11.683, 15.261], [7.743, 11.65, 19.771], [5.051, 4.642, 22.079], [5.05, 11.645, 22.087], [10.302, 8.146, 22.082], [2.279, 2.892, 23.838], [9.976, 6.398, 23.898], [5.207, 9.782, 18.446], [1.27, 11.475, 18.008], [8.831, 8.143, 23.475], [6.166, 2.895, 22.377], [9.974, 2.888, 23.893], [8.83, 4.644, 23.48], [9.027, 8.078, 17.939], [2.326, 4.646, 21.886], [2.484, 4.611, 19.749], [5.108, 6.423, 18.525], [7.582, 4.643, 21.894], [6.167, 11.606, 18.438], [10.302, 4.646, 22.09], [3.701, 6.377, 20.043], [2.372, 11.68, 19.812], [10.296, 11.643, 22.077], [7.535, 9.892, 23.844], [10.361, 6.367, 18.448], [2.326, 11.64, 21.885], [2.33, 8.142, 21.885], [7.772, 4.637, 19.721], [7.858, 8.097, 19.878], [4.72, 2.897, 23.898], [2.653, 1.467, 16.397], [3.578, 8.142, 23.473], [3.652, 10.023, 19.827], [5.355, 2.902, 18.102], [2.554, 8.154, 19.769], [5.571, 6.869, 16.454], [1.19, 6.394, 20.144], [8.885, 5.04, 18.044], [0.917, 6.397, 22.371], [2.196, 7.554, 12.803], [2.283, 9.894, 23.842], [6.251, 4.698, 18.2], [1.129, 9.945, 20.214], [8.829, 11.642, 23.474], [7.532, 2.897, 23.853], [7.449, 7.886, 16.448], [1.764, 10.847, 15.108], [4.722, 6.388, 23.892], [0.916, 9.896, 22.367], [6.164, 9.894, 22.373], [8.963, 9.844, 20.05], [8.827, 2.831, 19.57], [6.421, 6.347, 20.22], [8.871, 11.145, 17.894], [6.416, 9.829, 20.236], [6.497, 1.07, 14.23], [5.935, 4.732, 15.16], [7.172, 2.722, 16.609], [9.962, 6.731, 14.248], [3.862, 10.572, 17.132], [6.389, 2.95, 20.201], [6.526, 9.757, 16.583], [9.824, 2.965, 17.25], [3.254, 8.395, 15.627], [1.594, 2.134, 13.004], [3.63, 5.032, 17.894], [9.011, 6.44, 20.065], [0.446, 5.968, 16.344], [10.396, 10.068, 14.72], [2.196, 4.949, 16.432], [4.317, 2.773, 16.389], [7.468, 11.359, 15.927], [6.482, 8.05, 18.4], [10.344, 9.713, 12.734], [3.62, 2.69, 19.2], [10.331, 9.843, 18.551], [1.112, 4.641, 18.31], [4.33, 5.923, 12.593]]}, "run_times": ["melt and quench of 2 cells with the learned potential PET-MAD, 64 runs (166 atoms): 2,729 to 7,114 s each on 4 vCPUs (AMD EPYC, Intel Xeon).", "r²SCAN relaxation, 127 runs (166 atoms): 375 to 3,554 s each on 16 vCPUs (AMD EPYC, Intel Xeon).", "HSE06 single point, 3 runs (166 atoms): 745 to 1,917 s each on 16 vCPUs (AMD EPYC, Intel Xeon)."]}